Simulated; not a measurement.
{"formula": "IrSiTe", "space_group": "P2_1/c", "property": "elastic stiffness", "method": {"name": "r²SCAN, from the stresses under strains of about 1% with the atoms relaxed, at 0 K", "program": "dft", "known_error": "In our tests of r²SCAN on semiconductors and insulators without moments, the bulk modulus was typically 6% from the measured one (167 crystals), and the shear modulus 4%, mostly too high (57)."}, "notes": ["The constants are the independent ones, in Voigt's notation, with x along a and y in the plane of a and b.", "The first three moduli are a polycrystal's, as Hill's means of Reuss's and Voigt's bounds, and they give the sound speeds and the Debye temperature. The hydrostatic bulk modulus is a single crystal's, in the limit of zero pressure. The minimum conductivity is Cahill's estimate of what vibrations alone would carry in the same solid fully disordered, at high temperature, and isn't the crystal's.", "An elastically stable crystal can still have unstable vibrations.", "The values leave out spin–orbit coupling."], "caution": "The crystal's structure or ground state is in some doubt; see the notes after the results.", "values": {"bulk_modulus_GPa": 144, "shear_modulus_GPa": 94.1, "young_modulus_GPa": 232, "poisson_ratio": 0.23, "elastically_stable": true, "elastic_constants_GPa": {"C11": 250, "C12": 75.7, "C13": 79.2, "C22": 326, "C23": 75.7, "C33": 269, "C44": 89.3, "C55": 83.0, "C66": 109, "C15": 8.6, "C25": -19.0, "C35": -22.4, "C46": -26.4}, "density_g_per_cm3": 9.9, "hydrostatic_bulk_modulus_GPa": 143, "bulk_modulus_bounds_GPa": [143, 145], "shear_modulus_bounds_GPa": [91.0, 97.2], "universal_anisotropy_index": 0.36, "bulk_over_shear_modulus": 1.53, "young_moduli_along_x_y_z_GPa": [214, 289, 229], "linear_compressibilities_along_x_y_z_per_TPa": [2.6, 1.94, 2.48], "longitudinal_sound_speed_km_per_s": 5.21, "transverse_sound_speed_km_per_s": 3.08, "mean_sound_speed_km_per_s": 3.41, "debye_temperature_K": 378, "minimum_lattice_thermal_conductivity_W_per_m_K": 0.88}, "structure": {"cell": {"a": 6.359, "b": 6.289, "c": 6.363, "beta": 113.54}, "sites": [["Ir", "4e", 0.2108, 0.0159, 0.2058], ["Si", "4e", 0.1429, 0.1477, 0.8328], ["Te", "4e", 0.3405, 0.6191, 0.1417]], "relaxed_in": "r²SCAN", "starting_structure": "a calculated one from the Alexandria database"}, "ground_state": {"method": "r²SCAN", "program": "dft", "energy_above_hull_meV_per_atom": 0, "magnetic_order": "none"}, "notes_on_the_results": {"notes": ["The remaining notes are on the crystal's structure and ground state.", "Without spin–orbit coupling, a narrow gap in r²SCAN of a compound of Sb, Te, Hg or Tl can be too wide as well as too narrow."]}, "run_times": {"this_property": ["r²SCAN relaxation in a fixed cell for the elastic constants, 9 runs (12 atoms, 72 k-points): from 10 s (3 steps) to 73 s (6 steps) on 16 vCPUs, summing to 4.8 min."]}}